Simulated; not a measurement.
{"formula": "RuPd4Zn5", "space_group": "Pmmm", "property": "relaxed structure and formation energy", "method": {"name": "r²SCAN", "program": "dft", "known_error": "On alloys and other crystals with few anions or none in our tests, it missed measured formation enthalpies by 0.05 eV per atom and volumes by 1.5% on average. Its competing phases and elements may have used any of our builds. Put on one zero, their energies agreed within 0.13 meV per atom in nine of ten, but about one magnetic run in fifty ended in another state."}, "notes": ["A learned potential took the relaxation's first steps, and DFT finished it. No distortion of lower symmetry was looked for, except any that an order of spins or orbitals brings, so the crystal may be unstable against one.", "The hull is built from a list of measured and predicted phases of these elements, in the same method. Most of those were relaxed by a learned potential and then loosely by DFT, which in a few left the potential's cell as it was.", "In our tests the cohesive energies of 22 transition metals missed by 0.4 eV per atom on average, and a compound carries its elements' errors in proportion.", "The states at the Fermi level are averaged over about 0.1 eV.", "A label such as Pd1 counts that element's sites, in the structure's order.", "The formation energy is relative to hcp Ru, fcc Pd (ferromagnetic in r²SCAN, unlike the real metal; the moments lower that metal by about 10 meV per Pd atom) and hcp Zn.", "Our list of phases has no other structure of this formula, so none was compared.", "The calculation leaves out spin–orbit coupling, which is strong on Ru, and can change or remove the moments, and with them the order and any gap.", "r²SCAN can give a metal moments that are too large, or that the real one lacks, and can choose the wrong order."], "caution": "Some of these results are doubtful; see the notes after them.", "structure": {"cell": {"a": 2.907, "b": 6.421, "c": 14.806}, "sites": [["Ru", "2m", 0, 0.2477, 0], ["Pd", "4u", 0, 0.2498, 0.4002], ["Pd", "4u", 0, 0.251, 0.2011], ["Zn", "1d", 0.5, 0, 0.5], ["Zn", "1h", 0.5, 0.5, 0.5], ["Zn", "2s", 0.5, 0, 0.0991], ["Zn", "2s", 0.5, 0, 0.299], ["Zn", "2t", 0.5, 0.5, 0.0975], ["Zn", "2t", 0.5, 0.5, 0.2995]], "relaxed_in": "r²SCAN", "before_relaxation": {"source": "a calculated one from the Alexandria database", "space_group": "P4/mmm", "cell": {"a": 3.086, "c": 15.021}, "sites": [["Ru", "1a", 0, 0, 0], ["Pd", "2g", 0, 0, 0.2005], ["Pd", "2g", 0, 0, 0.4001], ["Zn", "1d", 0.5, 0.5, 0.5], ["Zn", "2h", 0.5, 0.5, 0.0972], ["Zn", "2h", 0.5, 0.5, 0.2991]]}}, "values": {"formation_energy_eV_per_atom": -0.459, "energy_above_hull_meV_per_atom": 41, "cohesive_energy_eV_per_atom": 3.46, "band_gap_eV": 0.0, "states_at_fermi_level_per_eV_per_atom": 0.29, "unenhanced_sommerfeld_coefficient_mJ_per_K2_per_mol_of_atoms": 0.69, "density_g_per_cm3": 10.26, "volume_Å3_per_atom": 13.82, "magnetic_order": "antiferromagnetic", "kind_of_order_is_decided_in_this_method": true, "net_moment_μB_per_formula_unit": 0.0, "dimensions_of_bonding": 3, "is_polar": false, "nearest_neighbours_Å": {"Pd–Zn": 2.61, "Ru–Zn": 2.61}, "neighbours": {"Ru": "8 Zn at 2.61 Å, 4 Ru (2 at 2.91, 1 at 3.18 and 1 at 3.24 Å) and 2 Pd at 2.98 Å", "Pd1": "8 Zn (4 at 2.62 and 4 at 2.63 Å) and 4 Pd (2 at 2.91 and 2 at 2.95 Å)", "Pd2": "8 Zn (4 at 2.61, 2 at 2.64 and 2 at 2.65 Å), 3 Pd (2 at 2.91 and 1 at 2.95 Å) and 1 Ru at 2.98 Å", "Zn1, Zn2, Zn4 and Zn6": "8 Pd at 2.61 to 2.63 Å and 4 Zn at 2.91 to 2.99 Å", "Zn3 and Zn5": "4 Ru at 2.61 Å, 4 Pd at 2.64 to 2.65 Å and 4 Zn at 2.89 to 2.99 Å"}, "lowest_mixture_of_other_formulas": [{"formula": "PdZn", "space_group": "P4/mmm", "share_of_atoms": 0.8, "formation_energy_eV_per_atom": -0.596, "structure_is_from": "the Materials Project"}, {"formula": "RuZn3", "space_group": "I4/mmm", "share_of_atoms": 0.133, "formation_energy_eV_per_atom": -0.175, "structure_is_from": "the Materials Project"}, {"formula": "Ru", "share_of_atoms": 0.067}], "energy_above_that_mixture_meV_per_atom": 41}, "notes_on_the_results": {"notes": ["The crystal's relaxation began in space group P4/mmm with 10 atoms in the primitive cell, and didn't keep that symmetry.", "Against the structure on which the magnetic orders were first compared, the lowest one's relaxation strains the crystal by up to 5.5%."]}, "run_times": {"relaxation_and_ground_state": ["The learned potential PET-MAD, first guess at the structure, which DFT may not use (10 atoms): 13 s on 4 vCPUs (AMD EPYC).", "r²SCAN single point, 4 runs: from 9 s (10 atoms, 256 k-points, light settings) to 41 s (20 atoms, 128 k-points, spin-polarised, light settings) on 4 vCPUs (AMD EPYC), summing to 76 s.", "r²SCAN single point, 10 runs (spin-polarised): from 11 s (20 atoms, 128 k-points, light settings) to 2.5 min (40 atoms, 256 k-points) on 16 vCPUs (AMD EPYC), summing to 8.3 min.", "r²SCAN relaxation, 7 runs (spin-polarised): from 16 s (10 atoms, 288 k-points, 5 steps) to 2.3 min (40 atoms, 72 k-points, 6 steps) on 16 vCPUs (AMD EPYC), summing to 6.6 min.", "r²SCAN single point, 2 runs (20 atoms, 128 k-points, spin-polarised, light settings): 62 to 68 s each on 4 vCPUs (AMD EPYC).", "r²SCAN single point with band energies (40 atoms, 256 k-points, bands at 104 k-points, spin-polarised): 4.1 min on 16 vCPUs (AMD EPYC).", "Together these used 5.3 vCPU-hours."]}}